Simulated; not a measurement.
{"formula": "Rb", "space_group": "I4/mmm", "property": "orbital make-up of the electronic states", "method": {"name": "r²SCAN, with Löwdin's projections of the states", "program": "our DFT code", "known_error": "In our tests on 61 crystals, our DFT code and VASP agreed within 0.05 eV on a centre and 1 point on a share nine times in ten, but another choice of orbitals often changes a share by 10 to 60% of itself, and typically moves a centre by 0.1 eV, or by 0.3 for an early metal's d and 0.7 for a metal's p."}, "notes": ["Our DFT code projects the states on free atoms' orbitals, made orthogonal by Löwdin's method, and our own script averages over energy, so counts and shares are approximate.", "A shell's centre is the mean energy of the middle 80% of its filled states, over all its element's atoms, and its marks are the means around their 10% and 90% points. Its count includes its share of the bonds, so a formally empty shell has one too.", "Energies are from the Fermi level, and states are counted down to −17 eV. A shell may have gaps between its marks, so its centre is a mean and needn't be a level. Weight in a distant band can pull a mark far out, and the centre too.", "Densities of states are of both spins, and are converged to about 5%, except beside narrow peaks and in dips. Those at the Fermi level are averaged over about 0.1 eV, so beside a steep edge they take in its tail.", "These states are calculated without spin–orbit coupling, which would split Rb 4p."], "structure": {"cell": {"a": 5.777, "c": 5.679}, "sites": [["Rb", "2a", 0, 0, 0]], "relaxed_in": "r²SCAN", "starting_structure": "a calculated one from the Materials Project"}, "values": {"filled_shells": {"Rb 4p": {"electrons_per_atom": 6.0, "centre_eV": -13.67, "lower_mark_eV": -13.7, "upper_mark_eV": -13.6}}, "states_at_the_fermi_level_per_eV_per_atom": 0.84, "mean_states_per_eV_per_atom_in_ranges_from_the_fermi_level": {"−1.5 to 0 eV": 0.59, "−0.3 to 0 eV": 0.8, "0 to 0.3 eV": 0.96, "0 to 1.5 eV": 1.3}}, "ground_state": {"method": "r²SCAN", "program": "our DFT code", "energy_above_hull_meV_per_atom": 0, "magnetic_order": "none"}, "notes_on_the_results": {"notes": ["Within 1.5 eV of the Fermi level the density of states, per eV and atom and averaged over about 0.1 eV, is highest (1.83) at +1.25 eV. Within 1.5 eV of the Fermi level it is lowest (0.34) at the lower end of that range."]}, "run_times": {"this_property": ["Our DFT code, r²SCAN single point with density of states (1 atom, 9×9×9 k-mesh, 16×16×16 k-mesh for the density of states): 8 s on 4 vCPUs (AMD EPYC)."]}}